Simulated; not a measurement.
{"formula": "LaHICl", "space_group": "P6_3mc", "property": "electric field gradients and quadrupole couplings", "method": {"name": "r²SCAN+rVV10", "program": "dft", "known_error": "In our tests on 74 crystals, 83 quadrupole couplings of various elements lay typically 10% from the measured ones, and within 25% four times in five, though small ones can be far off."}, "notes": ["The gradients are for atoms at rest. Vzz is the tensor's principal value of largest size. A coupling is the size of eQVzz/h, for the isotope's tabulated quadrupole moment Q (Stone, IAEA, INDC(NDS)-0833, 2021).", "Spin–orbit coupling is left out, which can move the gradients at and beside I. In our tests it moved some heavy elements' by next to nothing, and Bi's in Bi₂Se₃ by over half.", "Our tests had no ²H.", "The remaining notes are on the crystal's structure and ground state.", "The gap of a halide in r²SCAN+rVV10 is typically 25 to 35% too narrow, by our tests.", "With spin–orbit coupling a gap in r²SCAN+rVV10 is usually too narrow, so it needn't be nearer the real one than the gap without."], "structure": {"cell": {"a": 4.132, "c": 14.163}, "sites": [["La", "2a", 0, 0, 0], ["H", "2b", "1/3", "2/3", 0.0037], ["I", "2b", "1/3", "2/3", 0.6573], ["Cl", "2b", "1/3", "2/3", 0.3794]], "relaxed_in": "r²SCAN+rVV10", "starting_structure": "a calculated one from the Open Quantum Materials Database"}, "values": {"sites": {"La": {"Vzz_1e21_V_per_m2": 9.48, "asymmetry": 0.0, "isotope": "139La", "quadrupole_coupling_size_MHz": 47.2, "highest_NQR_line_MHz": 10.1}, "H": {"Vzz_1e21_V_per_m2": -0.37, "asymmetry": 0.0, "isotope": "2H", "quadrupole_coupling_size_MHz": 0.026, "highest_NQR_line_MHz": 0.019}, "I": {"Vzz_1e21_V_per_m2": 6.59, "asymmetry": 0.0, "isotope": "127I", "quadrupole_coupling_size_MHz": 110, "highest_NQR_line_MHz": 32.9}, "Cl": {"Vzz_1e21_V_per_m2": -0.31, "asymmetry": 0.0, "Vzz_axis": "along c", "isotope": "35Cl", "quadrupole_coupling_size_MHz": 0.603, "highest_NQR_line_MHz": 0.301}}}, "ground_state": {"method": "r²SCAN+rVV10", "program": "dft", "energy_above_hull_meV_per_atom": 3, "magnetic_order": "none"}, "notes_on_the_results": {"notes": ["By Löwdin's projections, Cl's p orbital along the axis of Vzz holds 1.81 electrons, and the two across it 1.80 each on average. These counts move charge from anions to cations, so they compare only between sites with like neighbours, and to about 0.03 electron. In our tests an imbalance of under 0.2 electron followed the gradient poorly."]}, "run_times": {"this_property": ["r²SCAN+rVV10 single point with electric field gradients (8 atoms, 243 k-points): 21 s on 4 vCPUs (Intel Xeon).", "r²SCAN+rVV10 single point (8 atoms, 243 k-points): 25 s on 4 vCPUs (Intel Xeon).", "Together these used 3.1 vCPU-minutes."]}}